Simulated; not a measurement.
{"formula": "V5FeIr4", "space_group": "P4/mmm", "property": "relaxed structure and formation energy", "method": {"name": "r²SCAN", "program": "dft", "known_error": "On magnetic metals in our tests, it missed measured formation enthalpies by 0.08 eV per atom and volumes by 2% on average. Its competing phases and elements may have used any of our builds. Put on one zero, their energies agreed within 0.13 meV per atom in nine of ten, but about one magnetic run in fifty ended in another state."}, "notes": ["A learned potential took the relaxation's first steps, and DFT finished it. No distortion of lower symmetry was looked for, except any that an order of spins or orbitals brings, so the crystal may be unstable against one.", "The values with spin–orbit coupling rest on a further run, with no atom moved and the spins started along c. All the others leave it out.", "The hull is built from a list of measured and predicted phases of these elements, in the same method. Most of those were relaxed by a learned potential and then loosely by DFT, which in a few left the potential's cell as it was.", "In our tests the cohesive energies of 22 transition metals missed by 0.4 eV per atom on average, and a compound carries its elements' errors in proportion.", "The states at the Fermi level are averaged over about 0.1 eV.", "A label such as V1 counts that element's sites, in the structure's order.", "The formation energy is relative to bcc V, ferromagnetic bcc Fe and fcc Ir.", "Our list of phases has no other structure of this formula, so none was compared.", "r²SCAN puts the magnetic metals Cr, Fe and Co too low in energy beside many of their compounds, so one that has been made can seem unstable, most of all where that element is among its competing phases. In our tests, the formation energies of CoSb, Co₂P, Zr₂Co, HfCo₂, FeGe, FeSi and Cr₃Si lay about 0.1 to 0.2 eV per atom above measured ones, but those of Pt's alloys with Cr or Fe (CrPt₃, FePt, FePt₃ and Fe₃Pt) lay about as far below.", "r²SCAN can give a metal moments that are too large, or that the real one lacks, and can choose the wrong order."], "caution": "Some of these results are doubtful; see the notes after them.", "values": {"formation_energy_eV_per_atom": -0.431, "energy_above_hull_meV_per_atom": 107, "cohesive_energy_eV_per_atom": 6.08, "band_gap_eV": 0.0, "states_at_fermi_level_per_eV_per_atom": 0.88, "unenhanced_sommerfeld_coefficient_mJ_per_K2_per_mol_of_atoms": 2.07, "density_g_per_cm3": 13.4, "volume_Å3_per_atom": 13.38, "magnetic_order": "ferrimagnetic", "kind_of_order_is_decided_in_this_method": false, "net_moment_μB_per_formula_unit": 0.05, "formation_energy_with_spin_orbit_eV_per_atom": -0.431, "band_gap_with_spin_orbit_eV": 0.0, "states_at_fermi_level_with_spin_orbit_per_eV_per_atom": 0.9, "dimensions_of_bonding": 3, "is_polar": false, "nearest_neighbours_Å": {"V–Fe": 2.49, "V–Ir": 2.62}, "neighbours": {"V1": "8 Ir at 2.65 Å and 4 V at 2.77 Å [cuboctahedron]", "V2": "8 Ir (4 at 2.68 and 4 at 2.69 Å) and 4 V at 2.77 Å [cuboctahedron]", "V3": "4 Fe at 2.49 Å, 4 Ir at 2.62 Å and 5 V (4 at 2.77 and 1 at 3.07 Å)", "Fe": "8 V at 2.49 Å and 4 Fe at 2.77 Å [distorted cuboctahedron]", "Ir1": "8 V (4 at 2.65 and 4 at 2.68 Å) and 4 Ir at 2.77 Å [cuboctahedron]", "Ir2": "8 V (4 at 2.62 and 4 at 2.69 Å) and 4 Ir at 2.77 Å [cuboctahedron]"}, "shortest_distances_of_other_pairs_Å": {"Fe–Ir": 3.27}, "lowest_mixture_of_other_formulas": [{"formula": "VIr", "space_group": "Cmmm", "share_of_atoms": 0.714, "formation_energy_eV_per_atom": -0.605, "structure_is_from": "the Materials Project"}, {"formula": "V3Ir", "space_group": "Pm-3n", "share_of_atoms": 0.171, "formation_energy_eV_per_atom": -0.563, "structure_is_from": "the Materials Project"}, {"formula": "VFe7", "space_group": "I4/mmm", "share_of_atoms": 0.114, "formation_energy_eV_per_atom": -0.08, "structure_is_from": "our own calculations"}], "energy_above_that_mixture_meV_per_atom": 107}, "structure": {"cell": {"a": 2.771, "c": 17.418}, "sites": [["V", "1a", 0, 0, 0], ["V", "2g", 0, 0, 0.2069], ["V", "2g", 0, 0, 0.4118], ["Fe", "1d", 0.5, 0.5, 0.5], ["Ir", "2h", 0.5, 0.5, 0.1021], ["Ir", "2h", 0.5, 0.5, 0.3123]], "relaxed_in": "r²SCAN", "before_relaxation": {"source": "a calculated one from the Alexandria database", "space_group": "P4/mmm", "cell": {"a": 2.753, "c": 17.791}, "sites": [["V", "1a", 0, 0, 0], ["V", "2g", 0, 0, 0.2067], ["V", "2g", 0, 0, 0.4133], ["Fe", "1d", 0.5, 0.5, 0.5], ["Ir", "2h", 0.5, 0.5, 0.1031], ["Ir", "2h", 0.5, 0.5, 0.3117]]}}, "notes_on_the_results": {"notes": ["The magnetic order is undecided, since the lowest states are too close to rank with confidence."]}, "run_times": {"relaxation_and_ground_state": ["The learned potential PET-OMat, first guess at the structure, which DFT may not use (10 atoms): 6 s on 4 vCPUs (Intel Xeon).", "r²SCAN single point, 28 runs (10 atoms): from 13 s (392 k-points, light settings) to 1.7 min (392 k-points, spin-polarised, light settings) on 4 vCPUs (AMD EPYC), summing to 22 min.", "r²SCAN single point, 18 runs (20 atoms, spin-polarised, light settings): from 26 s to 47 s (both of those: 200 k-points) on 16 vCPUs (AMD EPYC), summing to 11 min.", "r²SCAN relaxation, 7 runs (10 atoms, spin-polarised): from 14 s (392 k-points, 5 steps) to 37 s (676 k-points, 6 steps) on 16 vCPUs (AMD EPYC), summing to 2.9 min.", "r²SCAN single point, with its SCF unconverged (10 atoms, 392 k-points, spin-polarised, light settings): 5.5 min on 4 vCPUs (AMD EPYC).", "r²SCAN single point, 2 runs (10 atoms, spin-polarised, light settings): 3.0 min (392 k-points) and 3.2 min (400 k-points) on 16 vCPUs (AMD EPYC).", "r²SCAN single point with band energies (10 atoms, 676 k-points, bands at 198 k-points, spin-polarised): 27 s on 16 vCPUs (AMD EPYC).", "r²SCAN single point with density of states (10 atoms, 162 k-points, 1,296-point k-mesh for the density of states, spin-polarised): 16 s on 16 vCPUs (AMD EPYC).", "r²SCAN+SOC single point with density of states (10 atoms, 162 k-points, 1,296-point k-mesh for the density of states): 35 s on 16 vCPUs (AMD EPYC).", "Together these used 7.6 vCPU-hours."]}}